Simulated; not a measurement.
{"formula": "Zr2Ni2GaBi", "space_group": "I-42d", "property": "electronic permittivity and Born charges", "method": {"name": "HSE06 perturbation theory, with the ions held, on the structure from r²SCAN", "program": "dft", "known_error": "In our tests of HSE06 on 19 crystals without moments, the electronic permittivity was typically 2% from the measured one, and at worst 35% too low."}, "notes": ["The structure's stability wasn't tested in HSE06.", "The values leave out spin–orbit coupling.", "The remaining notes are on the crystal's structure and ground state.", "In an intermetallic compound, boride, carbide or silicide of a transition metal, the gap in r²SCAN can be too wide as well as too narrow."], "caution": "Some of these results are doubtful; see the notes after them.", "values": {"electronic_permittivity": null, "refractive_index": null, "principal_refractive_indices": null, "birefringence": null, "reflectance_below_the_gap": null, "electronic_polarisability_Å3_per_formula_unit": null, "electronic_permittivity_tensor": null, "born_charges_e": null}, "structure": {"cell": {"a": 6.074, "c": 12.105}, "sites": [["Zr", "8c", 0, 0, 0.2413], ["Ni", "8d", 0.2399, 0.25, 0.125], ["Ga", "4a", 0, 0, 0], ["Bi", "4b", 0, 0, 0.5]], "relaxed_in": "r²SCAN", "starting_structure": "a calculated one from the Open Quantum Materials Database"}, "ground_state": {"method": "r²SCAN", "program": "dft", "energy_above_hull_meV_per_atom": 0, "magnetic_order": "none"}, "notes_on_the_results": {"notes": ["Those differ slightly, which adds to the error of any difference between the runs, and can by itself fail a check.", "The numbers that follow are only as calculated, and are too unsure to count as results. The response to a field didn't converge with the k-points of our usual mesh, and no finer one was run.", "Electronic permittivity ε∞, with the ions held: 18.53 in the plane of a and b and 18.49 along c, with a mean of 18.52. Well below the gap and above the vibrations, the mean gives a refractive index of 4.303, and the birefringence is 0.005, with the lower index for a field along c.", "Born charges in e, as means over directions: Zr +2.73 (principal values +2.22, +2.73 and +3.24), Ni −3.42 (principal values −3.82, −3.42 and −3.00), Ga +0.73, Bi +0.65.", "Where the gap without exact exchange is narrow or closed, as it is here, HSE06's electronic permittivity can be far off."]}, "run_times": {"this_property": ["HSE06 single point (12 atoms, 32 k-points): 21 s on 16 vCPUs (AMD EPYC).", "HSE06 DFPT permittivity and Born charges with their ground state (12 atoms, 32 k-points): 16 min on 16 vCPUs (AMD EPYC).", "r²SCAN DFPT permittivity and Born charges with their ground state (12 atoms, 32 k-points): 5.4 min on 4 vCPUs (AMD EPYC).", "r²SCAN DFPT permittivity and Born charges with their ground state (12 atoms, 200 k-points, further k-points of its own for the field's response): 44 s on 16 vCPUs (AMD EPYC).", "Together these used 4.9 vCPU-hours."]}}